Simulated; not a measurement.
{"material": "amorphous Zr₀.₇Si₀.₃O₁.₂₂N₀.₅₂ on Ge", "family": "amorphous insulators on silicon, germanium and other cubic channels", "design": {"channel": "Ge", "host": "Zr", "guest": "Si", "share": 0.3, "nitrogen": 0.3}, "what": "one periodic stack of amorphous Zr₀.₇Si₀.₃O₁.₂₂N₀.₅₂ and Ge(001), with two interfaces", "formula": "Zr35Ge88N30O71Si15", "method": "A stack is periodic, with two abrupt interfaces on Ge(001), and has no native oxide, interlayer, hydrogen or fixed charge. The insulator has just enough extra anions to take the electrons of the faces' cut bonds. The insulator was melted and quenched between the faces by the learned potential PET-MAD, with every mass set to 25 u, under restraints that keep the channel whole, its back bonds free of anions, the anions apart and the film unpolarised. Then r²SCAN relaxed it for up to about eight steps at one k-point, with the channel's inner planes held, and lined up the two sides by the potentials at their atoms. The insulator's edges are medians over 6 cells of the glass alone, which PET-MAD quenched and r²SCAN relaxed. They are from PBE0 with 1/ε∞ of exact exchange, in one snapshot of PET-MAD's zero-point and 300 K vibrations. The channel's edges are HSE06's at r²SCAN's lattice, with the valence edge raised as spin–orbit coupling raises r²SCAN's. The code is our DFT code, but for the channel's lattice and spin–orbit shift and the glass's ε∞, which are VASP's.", "check_against_measurements": {"summary": "This method failed its check, against internal photoemission from one group on 12 channels and photoemission from seven groups on silicon. Between channels, a change in the insulator's conduction edge over the channel's valence edge was 0.68 eV off (root mean square), where 0.5 was allowed and predicting no change gives 0.70. A change of insulator was 0.69 eV off for electrons, against 0.64, and 0.87 for holes, against 0.92. Without silica, both were about twice as far off as predicting no change. Against internal photoemission, the conduction edges of insulators other than silica lay 0.5 eV too low on silicon, on average, and 0.5 eV too high on germanium. Barriers for holes were 0.7 eV too high on average, and Al₂O₃'s and HfO₂'s on silicon 0.9 to 2.3 eV too high. Nine of the alloy channels weren't compared, SiGe among them. The channel's gap, which the barrier for electrons subtracts, is unchecked, as are the density, the permittivity and the bonds.", "properties": {}}, "caveats": ["The potential feels no long-range field, and it sets where the ions near the interface end up, and so the interface's dipole. Melting eight pairs again in r²SCAN moved their mean barriers by up to 0.7 eV, and the standard errors leave that out.", "A stack has a gap if r²SCAN gives it over 0.3 eV at its one k-point. The others are averaged in, and the mean is unsound if they are the majority.", "By our own rule, a cell is partly crystallised if its cations' strongest Bragg peak is over half a perfect crystal's. Glassy ones have 0.15 to 0.4 of it, and some lie between.", "The hybrid's gaps of these glasses can miss those of real films by about 2 eV either way. Silica's is 9.9 eV against a measured 8.9 (Afanas'ev and Stesmans, 2000)."], "this_stack": {"electron_barrier_ev": 1.973, "hole_barrier_ev": 1.721, "r2scan_gap_at_one_k_point_ev": 0.04}, "mean_of_all_stacks": {"electron_barrier_ev": 2.101, "hole_barrier_ev": 1.594, "percent_with_a_gap": 50.0}, "partly_crystallised": false, "strongest_bragg_peak_of_the_cations": 0.265, "mean_atom_of_the_channel_faces": {"bonds_to_insulator_anions": 1.812, "bonds_to_insulator_cations": 0.062, "bonds_along_the_face": 0.125, "share_with_under_four_bonds": 0.125}, "largest_force_left_ev_angstrom": 0.122, "quench_ps": 13.8, "structure_from_learned_potential": {"lattice_angstrom": [[11.361, 0.0, 0.0], [0.0, 11.361, 0.0], [0.0, 0.0, 33.164]], "sites_fractional": [["Ge", 0.0084, 0.0146, 0.42], ["Ge", 0.212, 0.2213, 0.422], ["Ge", 0.9555, 0.4532, 0.4463], ["Ge", 0.2283, 0.7376, 0.4346], ["Ge", 0.5646, 0.0246, 0.4469], ["Ge", 0.7423, 0.247, 0.4213], ["Ge", 0.5066, 0.553, 0.4374], ["Ge", 0.8018, 0.803, 0.4368], ["Ge", 0.1052, 0.3834, 0.3863], ["Ge", 0.3912, 0.1156, 0.3951], ["Ge", 0.1263, 0.8701, 0.384], ["Ge", 0.3716, 0.6405, 0.3875], ["Ge", 0.6161, 0.3955, 0.3897], ["Ge", 0.8744, 0.1303, 0.3781], ["Ge", 0.6393, 0.8871, 0.3909], ["Ge", 0.8807, 0.6204, 0.3955], ["Ge", 0.0026, 0.2551, 0.3398], ["Ge", 0.2601, 0.9999, 0.3456], ["Ge", 0.9963, 0.7431, 0.3448], ["Ge", 0.2493, 0.5018, 0.3453], ["Ge", 0.4968, 0.2535, 0.347], ["Ge", 0.749, 0.9997, 0.3412], ["Ge", 0.5059, 0.7595, 0.3459], ["Ge", 0.7522, 0.5078, 0.3461], ["Ge", 0.125, 0.125, 0.2997], ["Ge", 0.375, 0.375, 0.2997], ["Ge", 0.125, 0.625, 0.2997], ["Ge", 0.375, 0.875, 0.2997], ["Ge", 0.625, 0.125, 0.2997], ["Ge", 0.875, 0.375, 0.2997], ["Ge", 0.625, 0.625, 0.2997], ["Ge", 0.875, 0.875, 0.2997], ["Ge", 0.0, 0.0, 0.2569], ["Ge", 0.25, 0.25, 0.2569], ["Ge", 0.0, 0.5, 0.2569], ["Ge", 0.25, 0.75, 0.2569], ["Ge", 0.5, 0.0, 0.2569], ["Ge", 0.75, 0.25, 0.2569], ["Ge", 0.5, 0.5, 0.2569], ["Ge", 0.75, 0.75, 0.2569], ["Ge", 0.125, 0.375, 0.2141], ["Ge", 0.375, 0.125, 0.2141], ["Ge", 0.125, 0.875, 0.2141], ["Ge", 0.375, 0.625, 0.2141], ["Ge", 0.625, 0.375, 0.2141], ["Ge", 0.875, 0.125, 0.2141], ["Ge", 0.625, 0.875, 0.2141], ["Ge", 0.875, 0.625, 0.2141], ["Ge", 0.0, 0.25, 0.1713], ["Ge", 0.25, 0.0, 0.1713], ["Ge", 0.0, 0.75, 0.1713], ["Ge", 0.25, 0.5, 0.1713], ["Ge", 0.5, 0.25, 0.1713], ["Ge", 0.75, 0.0, 0.1713], ["Ge", 0.5, 0.75, 0.1713], ["Ge", 0.75, 0.5, 0.1713], ["Ge", 0.125, 0.125, 0.1285], ["Ge", 0.375, 0.375, 0.1285], ["Ge", 0.125, 0.625, 0.1285], ["Ge", 0.375, 0.875, 0.1285], ["Ge", 0.625, 0.125, 0.1285], ["Ge", 0.875, 0.375, 0.1285], ["Ge", 0.625, 0.625, 0.1285], ["Ge", 0.875, 0.875, 0.1285], ["Ge", 0.0065, 0.9896, 0.0857], ["Ge", 0.2545, 0.2523, 0.0864], ["Ge", 0.0024, 0.499, 0.0831], ["Ge", 0.2565, 0.7458, 0.0849], ["Ge", 0.503, 0.9988, 0.0827], ["Ge", 0.7523, 0.2474, 0.0839], ["Ge", 0.5072, 0.4928, 0.0876], ["Ge", 0.7494, 0.75, 0.0877], ["Ge", 0.1429, 0.3822, 0.0411], ["Ge", 0.3765, 0.1316, 0.0419], ["Ge", 0.1355, 0.8677, 0.0408], ["Ge", 0.4015, 0.6296, 0.0462], ["Ge", 0.6288, 0.3794, 0.0407], ["Ge", 0.8717, 0.1075, 0.0443], ["Ge", 0.6312, 0.8661, 0.0416], ["Ge", 0.8658, 0.626, 0.0438], ["Ge", 0.0434, 0.2051, 0.0133], ["Ge", 0.2583, 0.0044, 0.9975], ["Ge", 0.9644, 0.7782, 0.003], ["Ge", 0.2849, 0.5165, 0.9996], ["Ge", 0.469, 0.2888, 0.9981], ["Ge", 0.755, 0.9788, 0.9946], ["Ge", 0.5604, 0.6997, 0.9994], ["Ge", 0.7198, 0.5325, 0.9975], ["Zr", 0.3148, 0.5263, 0.5991], ["Zr", 0.8097, 0.7321, 0.6808], ["O", 0.1805, 0.1999, 0.7844], ["Si", 0.2455, 0.5527, 0.8599], ["N", 0.7411, 0.4228, 0.8434], ["O", 0.5197, 0.0262, 0.6862], ["O", 0.3636, 0.6958, 0.7142], ["O", 0.156, 0.146, 0.5405], ["Zr", 0.4542, 0.91, 0.5517], ["Zr", 0.4592, 0.0156, 0.8026], ["Zr", 0.0351, 0.0002, 0.9373], ["O", 0.8232, 0.8036, 0.8217], ["N", 0.7463, 0.7611, 0.7391], ["O", 0.0834, 0.2717, 0.6988], ["O", 0.1303, 0.4752, 0.8464], ["O", 0.9575, 0.7923, 0.645], ["N", 0.9165, 0.9133, 0.4491], ["N", 0.53, 0.9285, 0.4898], ["Si", 0.818, 0.8274, 0.8702], ["Zr", 0.1684, 0.9773, 0.5594], ["Zr", 0.3226, 0.7693, 0.9305], ["O", 0.1892, 0.8337, 0.7721], ["Zr", 0.0323, 0.3836, 0.5805], ["Zr", 0.385, 0.3229, 0.8995], ["N", 0.8734, 0.1856, 0.7326], ["N", 0.67, 0.1448, 0.4605], ["Zr", 0.2619, 0.471, 0.4925], ["Si", 0.5645, 0.7264, 0.9029], ["O", 0.566, 0.6809, 0.4626], ["Zr", 0.8824, 0.2817, 0.7848], ["Si", 0.4746, 0.3007, 0.8188], ["Si", 0.6966, 0.473, 0.7965], ["O", 0.3345, 0.0537, 0.5747], ["Zr", 0.9664, 0.5216, 0.7436], ["Zr", 0.4825, 0.0574, 0.9285], ["N", 0.542, 0.2956, 0.8648], ["O", 0.3188, 0.9113, 0.684], ["O", 0.4293, 0.4767, 0.4755], ["Zr", 0.2696, 0.686, 0.7632], ["O", 0.1959, 0.67, 0.8829], ["O", 0.1498, 0.5573, 0.7544], ["Zr", 0.207, 0.1681, 0.8516], ["Si", 0.7126, 0.0874, 0.5821], ["O", 0.03, 0.3767, 0.7732], ["O", 0.2642, 0.6349, 0.9651], ["Si", 0.693, 0.2864, 0.8601], ["Zr", 0.8754, 0.3105, 0.9365], ["O", 0.3711, 0.401, 0.9746], ["O", 0.3051, 0.57, 0.8154], ["N", 0.752, 0.8036, 0.4911], ["O", 0.471, 0.9007, 0.749], ["O", 0.4584, 0.5922, 0.636], ["O", 0.0145, 0.0273, 0.8091], ["O", 0.6415, 0.0275, 0.962], ["Si", 0.8385, 0.5021, 0.6505], ["O", 0.6069, 0.2705, 0.7063], ["O", 0.4378, 0.7401, 0.8777], ["N", 0.6713, 0.8215, 0.8882], ["Zr", 0.4974, 0.5941, 0.8317], ["O", 0.919, 0.5085, 0.6089], ["O", 0.922, 0.1039, 0.5012], ["O", 0.1011, 0.0555, 0.8841], ["O", 0.053, 0.8732, 0.5263], ["N", 0.327, 0.3539, 0.7361], ["O", 0.3589, 0.3619, 0.5904], ["Zr", 0.3673, 0.7652, 0.656], ["Zr", 0.9298, 0.0939, 0.8573], ["N", 0.8284, 0.9942, 0.5703], ["Zr", 0.909, 0.9708, 0.6254], ["O", 0.2273, 0.3029, 0.4697], ["O", 0.7708, 0.1977, 0.8295], ["O", 0.2904, 0.5859, 0.5435], ["N", 0.7595, 0.4678, 0.9502], ["O", 0.9354, 0.1104, 0.6632], ["Si", 0.6365, 0.9417, 0.8575], ["N", 0.6677, 0.6237, 0.7995], ["O", 0.3364, 0.0712, 0.7403], ["O", 0.915, 0.6421, 0.7813], ["O", 0.0978, 0.0637, 0.7202], ["O", 0.9984, 0.6752, 0.9634], ["N", 0.9298, 0.5778, 0.6843], ["Zr", 0.7872, 0.527, 0.8924], ["N", 0.956, 0.438, 0.9016], ["O", 0.5474, 0.7625, 0.5395], ["N", 0.0138, 0.2546, 0.8461], ["O", 0.2542, 0.8296, 0.4767], ["O", 0.3363, 0.1536, 0.8985], ["O", 0.1421, 0.8441, 0.9329], ["Si", 0.0621, 0.3708, 0.8741], ["N", 0.1792, 0.612, 0.4686], ["N", 0.5573, 0.5521, 0.7123], ["N", 0.8954, 0.9082, 0.9787], ["O", 0.945, 0.8767, 0.891], ["Si", 0.4108, 0.9779, 0.7126], ["N", 0.5052, 0.7339, 0.9499], ["O", 0.6064, 0.5963, 0.886], ["O", 0.5897, 0.007, 0.5787], ["O", 0.8636, 0.6865, 0.886], ["Zr", 0.7552, 0.2155, 0.681], ["O", 0.6994, 0.2047, 0.5553], ["Zr", 0.7926, 0.2209, 0.5046], ["O", 0.2826, 0.836, 0.5553], ["O", 0.1032, 0.2539, 0.6086], ["N", 0.1268, 0.0966, 0.9822], ["Zr", 0.1775, 0.7244, 0.5214], ["O", 0.4453, 0.7069, 0.79], ["O", 0.4627, 0.8566, 0.6145], ["Zr", 0.2128, 0.381, 0.7836], ["Zr", 0.1554, 0.0086, 0.7752], ["Si", 0.7904, 0.7137, 0.7855], ["Si", 0.5773, 0.6079, 0.665], ["O", 0.3098, 0.1874, 0.6548], ["Zr", 0.0709, 0.2329, 0.4992], ["Zr", 0.2466, 0.2101, 0.7087], ["O", 0.2298, 0.6884, 0.632], ["O", 0.9214, 0.1301, 0.9235], ["Zr", 0.6015, 0.9511, 0.6405], ["N", 0.33, 0.3167, 0.8327], ["N", 0.5408, 0.4251, 0.7943], ["Zr", 0.5068, 0.3901, 0.7306], ["O", 0.5034, 0.1823, 0.7926], ["O", 0.1461, 0.3907, 0.5345], ["N", 0.7182, 0.5943, 0.6494], ["O", 0.6031, 0.9109, 0.8111], ["N", 0.0991, 0.1261, 0.4466], ["N", 0.5188, 0.0208, 0.8709], ["Zr", 0.0515, 0.6487, 0.6231], ["O", 0.4925, 0.2335, 0.9486], ["O", 0.0825, 0.9752, 0.6088], ["Zr", 0.2707, 0.2116, 0.5973], ["O", 0.761, 0.8848, 0.6541], ["N", 0.7128, 0.105, 0.6335], ["O", 0.5671, 0.7565, 0.6767], ["O", 0.7773, 0.9828, 0.8618], ["O", 0.3572, 0.505, 0.8855], ["O", 0.9323, 0.3054, 0.5368], ["O", 0.1793, 0.3171, 0.8978], ["O", 0.1525, 0.4879, 0.6163], ["O", 0.288, 0.0222, 0.8218], ["Zr", 0.5621, 0.7224, 0.7425], ["Si", 0.6003, 0.7884, 0.4943], ["Zr", 0.0354, 0.7197, 0.9087], ["N", 0.7986, 0.4279, 0.7628], ["Zr", 0.8874, 0.9257, 0.512], ["O", 0.9431, 0.3056, 0.9905], ["O", 0.0595, 0.6706, 0.5662], ["N", 0.3538, 0.9423, 0.9576], ["Si", 0.9962, 0.1583, 0.7046], ["N", 0.8401, 0.3348, 0.4564], ["O", 0.7366, 0.2578, 0.905], ["O", 0.8135, 0.3651, 0.659]]}, "structure_after_r2scan": {"lattice_angstrom": [[11.361, 0.0, 0.0], [0.0, 11.361, 0.0], [0.0, 0.0, 33.164]], "sites_fractional": [["Ge", 0.0027, 0.0084, 0.4188], ["Ge", 0.2036, 0.221, 0.4201], ["Ge", 0.9338, 0.4534, 0.4527], ["Ge", 0.221, 0.7243, 0.4352], ["Ge", 0.5636, 0.0186, 0.4479], ["Ge", 0.7389, 0.2402, 0.4229], ["Ge", 0.4995, 0.5472, 0.4354], ["Ge", 0.8004, 0.7981, 0.4358], ["Ge", 0.0953, 0.3928, 0.3872], ["Ge", 0.3861, 0.1168, 0.3931], ["Ge", 0.1274, 0.864, 0.3831], ["Ge", 0.3664, 0.6358, 0.3852], ["Ge", 0.6158, 0.3904, 0.3887], ["Ge", 0.8705, 0.1295, 0.3774], ["Ge", 0.6349, 0.8834, 0.3894], ["Ge", 0.8806, 0.6172, 0.3917], ["Ge", 0.0023, 0.2557, 0.3406], ["Ge", 0.2579, 0.999, 0.3452], ["Ge", 0.9949, 0.7436, 0.3433], ["Ge", 0.2444, 0.4975, 0.3446], ["Ge", 0.4961, 0.2517, 0.346], ["Ge", 0.7472, 0.9978, 0.3408], ["Ge", 0.5034, 0.7569, 0.3451], ["Ge", 0.7503, 0.5039, 0.345], ["Ge", 0.125, 0.125, 0.2997], ["Ge", 0.375, 0.375, 0.2997], ["Ge", 0.125, 0.625, 0.2997], ["Ge", 0.375, 0.875, 0.2997], ["Ge", 0.625, 0.125, 0.2997], ["Ge", 0.875, 0.375, 0.2997], ["Ge", 0.625, 0.625, 0.2997], ["Ge", 0.875, 0.875, 0.2997], ["Ge", 0.0, 0.0, 0.2569], ["Ge", 0.25, 0.25, 0.2569], ["Ge", 0.0, 0.5, 0.2569], ["Ge", 0.25, 0.75, 0.2569], ["Ge", 0.5, 0.0, 0.2569], ["Ge", 0.75, 0.25, 0.2569], ["Ge", 0.5, 0.5, 0.2569], ["Ge", 0.75, 0.75, 0.2569], ["Ge", 0.125, 0.375, 0.2141], ["Ge", 0.375, 0.125, 0.2141], ["Ge", 0.125, 0.875, 0.2141], ["Ge", 0.375, 0.625, 0.2141], ["Ge", 0.625, 0.375, 0.2141], ["Ge", 0.875, 0.125, 0.2141], ["Ge", 0.625, 0.875, 0.2141], ["Ge", 0.875, 0.625, 0.2141], ["Ge", 0.0, 0.25, 0.1713], ["Ge", 0.25, 0.0, 0.1713], ["Ge", 0.0, 0.75, 0.1713], ["Ge", 0.25, 0.5, 0.1713], ["Ge", 0.5, 0.25, 0.1713], ["Ge", 0.75, 0.0, 0.1713], ["Ge", 0.5, 0.75, 0.1713], ["Ge", 0.75, 0.5, 0.1713], ["Ge", 0.125, 0.125, 0.1285], ["Ge", 0.375, 0.375, 0.1285], ["Ge", 0.125, 0.625, 0.1285], ["Ge", 0.375, 0.875, 0.1285], ["Ge", 0.625, 0.125, 0.1285], ["Ge", 0.875, 0.375, 0.1285], ["Ge", 0.625, 0.625, 0.1285], ["Ge", 0.875, 0.875, 0.1285], ["Ge", 0.0034, 0.991, 0.0843], ["Ge", 0.2558, 0.2504, 0.0866], ["Ge", 0.0018, 0.4981, 0.0836], ["Ge", 0.2546, 0.7457, 0.0848], ["Ge", 0.5038, 0.9983, 0.0832], ["Ge", 0.7522, 0.2463, 0.0837], ["Ge", 0.5048, 0.4935, 0.0877], ["Ge", 0.7496, 0.7495, 0.0873], ["Ge", 0.1418, 0.3799, 0.0422], ["Ge", 0.3749, 0.1263, 0.0414], ["Ge", 0.1311, 0.864, 0.0396], ["Ge", 0.3964, 0.6268, 0.0454], ["Ge", 0.6249, 0.3779, 0.0408], ["Ge", 0.8709, 0.111, 0.0415], ["Ge", 0.6294, 0.8659, 0.041], ["Ge", 0.8634, 0.6214, 0.0433], ["Ge", 0.0503, 0.2031, 0.0116], ["Ge", 0.2575, 0.998, 0.997], ["Ge", 0.9602, 0.7706, 0.0018], ["Ge", 0.2818, 0.5093, 0.999], ["Ge", 0.4664, 0.2835, 0.9979], ["Ge", 0.7534, 0.9746, 0.9927], ["Ge", 0.554, 0.6988, 0.9996], ["Ge", 0.7113, 0.5319, 0.9981], ["Zr", 0.3106, 0.5164, 0.5998], ["Zr", 0.8034, 0.7133, 0.6814], ["O", 0.1748, 0.1903, 0.7808], ["Si", 0.2345, 0.5415, 0.8615], ["N", 0.7274, 0.4165, 0.845], ["O", 0.5178, 0.0104, 0.6879], ["O", 0.3453, 0.6823, 0.7148], ["O", 0.1476, 0.1103, 0.5292], ["Zr", 0.4496, 0.891, 0.5533], ["Zr", 0.4468, 0.0068, 0.8035], ["Zr", 0.0293, 0.9947, 0.9398], ["O", 0.8139, 0.7949, 0.8199], ["N", 0.7337, 0.7499, 0.7379], ["O", 0.0783, 0.2505, 0.6944], ["O", 0.1183, 0.4649, 0.848], ["O", 0.9507, 0.7747, 0.6461], ["N", 0.915, 0.9054, 0.4477], ["N", 0.5274, 0.9192, 0.4887], ["Si", 0.8089, 0.8204, 0.8686], ["Zr", 0.1644, 0.9711, 0.5641], ["Zr", 0.3155, 0.7614, 0.9304], ["O", 0.1766, 0.8238, 0.7731], ["Zr", 0.0348, 0.3574, 0.5835], ["Zr", 0.3771, 0.3151, 0.902], ["N", 0.8678, 0.1751, 0.7313], ["N", 0.6657, 0.1393, 0.4601], ["Zr", 0.2551, 0.4621, 0.4939], ["Si", 0.556, 0.7199, 0.9028], ["O", 0.5631, 0.6757, 0.4584], ["Zr", 0.8781, 0.2652, 0.7851], ["Si", 0.4648, 0.2897, 0.8203], ["Si", 0.6881, 0.4612, 0.7973], ["O", 0.3293, 0.0449, 0.5786], ["Zr", 0.9572, 0.5069, 0.7439], ["Zr", 0.4766, 0.0499, 0.9285], ["N", 0.5334, 0.285, 0.8657], ["O", 0.3161, 0.9028, 0.6816], ["O", 0.4191, 0.4703, 0.4722], ["Zr", 0.2574, 0.6756, 0.7657], ["O", 0.1859, 0.6617, 0.8822], ["O", 0.1375, 0.5489, 0.7559], ["Zr", 0.1972, 0.1582, 0.8549], ["Si", 0.7021, 0.0718, 0.583], ["O", 0.0234, 0.3614, 0.7706], ["O", 0.257, 0.6251, 0.9638], ["Si", 0.6843, 0.2775, 0.8606], ["Zr", 0.8564, 0.3105, 0.9402], ["O", 0.3668, 0.3932, 0.9733], ["O", 0.2936, 0.5554, 0.8165], ["N", 0.7479, 0.7964, 0.4886], ["O", 0.4589, 0.8815, 0.7488], ["O", 0.4512, 0.5789, 0.6358], ["O", 0.9972, 0.0262, 0.81], ["O", 0.6391, 0.0167, 0.9589], ["Si", 0.83, 0.4828, 0.6496], ["O", 0.5973, 0.2606, 0.7046], ["O", 0.4289, 0.7325, 0.8775], ["N", 0.6624, 0.8133, 0.8864], ["Zr", 0.4871, 0.5794, 0.8332], ["O", 0.9148, 0.4869, 0.6082], ["O", 0.9111, 0.0935, 0.4963], ["O", 0.0903, 0.0457, 0.8847], ["O", 0.0502, 0.8655, 0.5264], ["N", 0.3152, 0.3513, 0.7392], ["O", 0.3623, 0.355, 0.5902], ["Zr", 0.3569, 0.7484, 0.6584], ["Zr", 0.9163, 0.0876, 0.8615], ["N", 0.8205, 0.987, 0.5674], ["Zr", 0.8938, 0.9534, 0.6258], ["O", 0.2172, 0.298, 0.4681], ["O", 0.7614, 0.1927, 0.8282], ["O", 0.2825, 0.575, 0.5436], ["N", 0.7458, 0.461, 0.9506], ["O", 0.9258, 0.0896, 0.6633], ["Si", 0.6253, 0.9337, 0.8568], ["N", 0.6583, 0.6122, 0.7978], ["O", 0.3315, 0.0559, 0.7416], ["O", 0.9042, 0.6335, 0.7786], ["O", 0.0869, 0.0461, 0.7218], ["O", 0.9893, 0.668, 0.9614], ["N", 0.9218, 0.5586, 0.6829], ["Zr", 0.7785, 0.5215, 0.8923], ["N", 0.9388, 0.4245, 0.9011], ["O", 0.5414, 0.7483, 0.5364], ["N", 0.0107, 0.2456, 0.8454], ["O", 0.2501, 0.8177, 0.4757], ["O", 0.3276, 0.1463, 0.9004], ["O", 0.1348, 0.8391, 0.9319], ["Si", 0.0509, 0.3589, 0.8761], ["N", 0.1713, 0.5999, 0.4684], ["N", 0.5441, 0.5388, 0.7127], ["N", 0.8893, 0.8968, 0.9758], ["O", 0.935, 0.8727, 0.8886], ["Si", 0.4046, 0.9644, 0.7133], ["N", 0.4981, 0.7266, 0.9496], ["O", 0.5972, 0.5899, 0.8858], ["O", 0.5813, 0.99, 0.5793], ["O", 0.8561, 0.6797, 0.8841], ["Zr", 0.7455, 0.1995, 0.6825], ["O", 0.6825, 0.1897, 0.5563], ["Zr", 0.7869, 0.2093, 0.5089], ["O", 0.2755, 0.8288, 0.5546], ["O", 0.125, 0.2213, 0.6036], ["N", 0.1299, 0.0929, 0.9807], ["Zr", 0.1685, 0.7172, 0.5226], ["O", 0.4351, 0.6907, 0.791], ["O", 0.4547, 0.8367, 0.6134], ["Zr", 0.2019, 0.3742, 0.7871], ["Zr", 0.1388, 0.997, 0.7783], ["Si", 0.7798, 0.7034, 0.7846], ["Si", 0.5692, 0.5924, 0.6657], ["O", 0.3247, 0.1854, 0.6642], ["Zr", 0.0647, 0.2193, 0.4983], ["Zr", 0.2366, 0.2006, 0.7164], ["O", 0.2224, 0.6716, 0.6313], ["O", 0.9147, 0.1203, 0.9252], ["Zr", 0.5908, 0.9299, 0.6418], ["N", 0.3204, 0.3047, 0.8341], ["N", 0.5321, 0.414, 0.795], ["Zr", 0.4969, 0.3771, 0.7324], ["O", 0.4924, 0.1738, 0.7923], ["O", 0.131, 0.3767, 0.5329], ["N", 0.7097, 0.5763, 0.6492], ["O", 0.5917, 0.9036, 0.8101], ["N", 0.0903, 0.1254, 0.4416], ["N", 0.5064, 0.012, 0.8697], ["Zr", 0.0425, 0.6314, 0.624], ["O", 0.4907, 0.2264, 0.9485], ["O", 0.0637, 0.9566, 0.6095], ["Zr", 0.2965, 0.1999, 0.6074], ["O", 0.7481, 0.8526, 0.6478], ["N", 0.7078, 0.0808, 0.634], ["O", 0.5539, 0.7407, 0.6768], ["O", 0.7662, 0.9753, 0.8594], ["O", 0.3488, 0.4962, 0.8863], ["O", 0.9275, 0.2814, 0.5401], ["O", 0.1703, 0.3091, 0.8993], ["O", 0.147, 0.4688, 0.6152], ["O", 0.274, 0.015, 0.8226], ["Zr", 0.5515, 0.7094, 0.7439], ["Si", 0.5962, 0.7799, 0.4922], ["Zr", 0.027, 0.7176, 0.9075], ["N", 0.7911, 0.4121, 0.764], ["Zr", 0.8862, 0.9172, 0.5125], ["O", 0.9759, 0.3047, 0.9812], ["O", 0.0531, 0.6603, 0.5667], ["N", 0.3497, 0.9346, 0.9564], ["Si", 0.9897, 0.1405, 0.7038], ["N", 0.8339, 0.3262, 0.4591], ["O", 0.7363, 0.2381, 0.9031], ["O", 0.8048, 0.3444, 0.6565]]}, "definitions": "The barrier for holes is the channel's valence edge less the insulator's, and that for electrons is the insulator's conduction edge less the channel's. By our own rule, the glass's valence edge passes over one filled level for every 20 anions, which in oxides usually puts it 0.2 to 0.7 eV under the highest, and with nitrogen can put it further. Its conduction edge passes over up to as many empty levels that are spread over fewer than ten atoms.", "run_times": ["r²SCAN and HSE06 on the channel's crystal in our DFT code (8 atoms): 44 s on 16 vCPUs (Intel Xeon).", "melt, quench and vibrations of the glass with PET-MAD, 6 runs (107 atoms): 1,400 to 2,606 s each on 4 vCPUs (AMD EPYC, Intel Xeon).", "r²SCAN relaxation of the glass in our DFT code, 6 runs (107 atoms): 253 to 746 s each on 16 vCPUs (AMD EPYC, Intel Xeon).", "levels of the glass in our DFT code, once with HSE06 and twice with dielectric-dependent PBE0, 6 runs (107 atoms): 296 to 709 s each on 16 vCPUs (Intel Xeon).", "melt and quench of the insulator on the channel with PET-MAD, 10 runs (239 atoms): 594 to 1,401 s each on 16 vCPUs (AMD EPYC, Intel Xeon).", "r²SCAN relaxation of the stack in our DFT code, 10 runs (239 atoms): 313 to 1,068 s each on 16 vCPUs (AMD EPYC, Intel Xeon)."]}